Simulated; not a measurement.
{"formula": "Sr2CrO3Br", "space_group": "P4/nmm", "property": "phonon spectrum", "method": {"name": "harmonic phonons by finite displacements in r²SCAN+U+rVV10", "program": "The DFT code for the forces and phonopy 4.13 for the interpolation, with our own scripts for the force constants and sums", "known_error": "In our tests of r²SCAN on magnetic insulators, mostly with a U, the highest optical frequency at Γ, without any longitudinal shift, was typically 1% from the measured one and at worst 35% (17 crystals), and the entropy, which lacks the spins' part, up to 22% too low (4)."}, "notes": ["The force constants are from frozen waves at 6 distinct wavevectors, on a superlattice that is at least 7 Å across.", "Its magnetic state has less symmetry than its space group, as has any distortion that comes with it, which can split modes, and where it makes two kinds of one named point, the softer is listed.", "The LO–TO splitting is from Born charges and ε∞ found by perturbation theory with PBEsol+U, on the crystal as relaxed in PBEsol+U, with a U of 2.8 eV on Cr, so the longitudinal modes and the highest frequency are less sure than the rest.", "The optical frequencies at Γ are without the shift of the longitudinal modes.", "The sums over the modes are given whether or not the crystal survives to each temperature, and leave out anharmonicity, thermal expansion and the spins' part.", "An instability between the calculated wavevectors could be missed, as could a weak one to a uniform strain.", "The Debye temperature is that of a Debye spectrum with the same mean frequency, and can lie far from the usual one, which rests on the sound waves.", "The dispersion's lines are in the reciprocal axes of the conventional cell, and run from Γ up to the wave that doubles the primitive cell. A point with * is interpolated, which is least sure for the lowest branches, and can make a real mode imaginary. At ζ = 0 the longitudinal modes have their shift for that direction. On a superlattice under 10 Å across, a low mode with * can be off by half or more, as one was in our test of HfVGe. The moments make some equivalent directions unlike. Each line is only one of those, and its indices don't say which.", "The remaining notes are on the crystal's structure and ground state.", "In our tests on oxides, the gap in r²SCAN with a U missed measured ones by 0.5 eV on average, and was about as often too wide as too narrow.", "r²SCAN+U+rVV10 can choose the wrong magnetic order, or give one to a crystal that really has none."], "caution": "Some of these results are doubtful; see the notes after them.", "values": {"has_imaginary_modes": false, "highest_frequency_cm-1": 713, "optical_frequencies_at_gamma_cm-1": [49, 49, 82, 84, 84, 89, 103, 103, 137, 137, 141, 141, 150, 170, 170, 181, 181, 181, 202, 217, 231, 238, 239, 253, 254, 303, 304, 379, 379, 379, 379, 430, 456, 517, 517, 517, 517, 663, 674], "highest_longitudinal_frequency_at_gamma_cm-1": 708, "frequencies_at_zone_boundary_cm-1": {"Z": [24, 24, 25, 38, 38, 67, 89, 89, 100, 100, 117, 138, 138, 140, 140, 145, 171, 171, 181, 181, 188, 202, 218, 238, 239, 249, 253, 254, 303, 304, 379, 379, 379, 379, 456, 462, 517, 517, 517, 517, 674, 713], "R": [79, 79, 99, 99, 101, 101, 111, 111, 131, 131, 136, 136, 138, 138, 153, 153, 186, 186, 189, 189, 222, 222, 228, 228, 278, 278, 310, 310, 357, 357, 358, 358, 369, 369, 460, 460, 505, 505, 609, 609, 679, 679], "X": [81, 81, 98, 98, 99, 99, 111, 111, 134, 134, 135, 135, 138, 138, 153, 153, 186, 186, 189, 189, 223, 223, 227, 227, 278, 278, 310, 310, 357, 357, 358, 358, 369, 369, 460, 460, 505, 505, 609, 609, 679, 679], "M": [97, 97, 104, 105, 110, 110, 115, 115, 120, 121, 127, 127, 148, 148, 164, 164, 172, 172, 182, 182, 210, 210, 219, 219, 255, 256, 326, 326, 332, 332, 386, 386, 391, 391, 473, 473, 550, 550, 610, 610, 711, 711], "A": [98, 98, 106, 106, 107, 107, 116, 116, 120, 120, 127, 127, 149, 150, 164, 164, 169, 169, 184, 184, 210, 210, 219, 219, 256, 256, 326, 326, 332, 332, 386, 386, 391, 391, 473, 473, 550, 550, 610, 610, 711, 711]}, "dispersion_cm-1": {"(ζ, 0, 0)": {"ζ = 0": [0, 0, 0, 49, 49, 82, 84, 88, 89, 103, 103, 137, 139, 141, 141, 150, 170, 181, 181, 181, 202, 210, 217, 231, 238, 239, 253, 254, 303, 304, 379, 379, 379, 427, 430, 456, 517, 517, 517, 624, 663, 674], "ζ = 1/4*": [62, 69, 71, 76, 87, 92, 98, 104, 110, 120, 124, 142, 143, 145, 150, 161, 173, 175, 183, 184, 206, 214, 225, 237, 255, 264, 277, 278, 324, 324, 370, 370, 406, 414, 427, 444, 511, 511, 574, 632, 665, 674], "ζ = 1/2": [81, 81, 98, 98, 99, 99, 111, 111, 134, 134, 135, 135, 138, 138, 153, 153, 186, 186, 189, 189, 223, 223, 227, 227, 278, 278, 310, 310, 357, 357, 358, 358, 369, 369, 460, 460, 505, 505, 609, 609, 679, 679]}, "(ζ, ζ, 0)": {"ζ = 0": [0, 0, 0, 49, 49, 82, 84, 88, 89, 103, 103, 137, 139, 141, 141, 150, 170, 181, 181, 181, 202, 210, 217, 231, 238, 239, 253, 254, 303, 304, 379, 379, 379, 427, 430, 456, 517, 517, 517, 624, 663, 674], "ζ = 1/4*": [77, 82, 83, 86, 93, 94, 102, 109, 117, 123, 124, 143, 148, 154, 155, 158, 164, 171, 175, 193, 209, 220, 230, 242, 269, 270, 312, 317, 317, 319, 353, 356, 384, 389, 450, 458, 531, 531, 593, 626, 679, 685], "ζ = 1/2": [97, 97, 104, 105, 110, 110, 115, 115, 120, 121, 127, 127, 148, 148, 164, 164, 172, 172, 182, 182, 210, 210, 219, 219, 255, 256, 326, 326, 332, 332, 386, 386, 391, 391, 473, 473, 550, 550, 610, 610, 711, 711]}, "(0, 0, ζ)": {"ζ = 0": [0, 0, 0, 49, 49, 82, 84, 84, 103, 103, 104, 137, 137, 141, 141, 150, 170, 170, 181, 181, 189, 202, 217, 238, 239, 248, 253, 254, 303, 304, 379, 379, 379, 379, 456, 457, 517, 517, 517, 517, 674, 708], "ζ = 1/4*": [15, 15, 16, 45, 45, 74, 87, 87, 102, 102, 111, 137, 137, 141, 141, 148, 170, 171, 181, 181, 188, 202, 217, 238, 239, 249, 253, 254, 303, 304, 379, 379, 379, 379, 455, 460, 517, 517, 517, 517, 674, 711], "ζ = 1/2": [24, 24, 25, 38, 38, 67, 89, 89, 100, 100, 117, 138, 138, 140, 140, 145, 171, 171, 181, 181, 188, 202, 218, 238, 239, 249, 253, 254, 303, 304, 379, 379, 379, 379, 456, 462, 517, 517, 517, 517, 674, 713]}}, "density_of_states": {"bin_width_cm-1": 40, "percent_of_modes": [0, 4, 17, 16, 11, 9, 6, 4, 7, 6, 2, 4, 3, 2, 1, 3, 2, 3]}, "mean_frequency_cm-1": 269, "mean_frequency_by_element_cm-1": {"Sr": 145, "Cr": 309, "O": 390, "Br": 112}, "debye_temperature_of_the_mean_frequency_K": 516, "widest_gap_cm-1": 31, "branch_groups": [{"branches": 36, "range_cm-1": [0, 474], "kinetic_energy_percent": {"O": 35, "Sr": 33, "Br": 17, "Cr": 15}}, {"branches": 4, "range_cm-1": [505, 636], "kinetic_energy_percent": {"O": 88, "Cr": 11}}, {"branches": 2, "range_cm-1": [657, 713], "kinetic_energy_percent": {"O": 93}}], "zero_point_energy_meV_per_atom": 50.0, "vibrational_free_energy_meV_per_atom": {"50 K": 50, "100 K": 47, "200 K": 34, "298 K": 11, "600 K": -96, "1000 K": -297}, "vibrational_entropy_J_per_K_mol_atoms": {"50 K": 2.1, "100 K": 7.6, "200 K": 17.9, "298 K": 25.8, "600 K": 41.6, "1000 K": 54.0}, "isochoric_heat_capacity_J_per_K_mol_atoms": {"50 K": 4.8, "100 K": 11.4, "200 K": 18.2, "298 K": 21.1, "600 K": 23.8, "1000 K": 24.5}, "isochoric_specific_heat_at_298_K_J_per_g_K": 0.416, "mean_on_site_force_constant_N_per_m": {"Sr": 125, "Cr": 346, "O": 170, "Br": 64}, "rms_displacement_along_one_axis_at_298_K_Å": {"Sr": 0.08, "Cr": 0.064, "O": 0.088, "Br": 0.098}, "rms_displacement_along_one_axis_at_0_K_Å": {"Sr": 0.039, "Cr": 0.037, "O": 0.059, "Br": 0.045}, "rms_displacement_by_axis_at_298_K_Å": {"Sr": {"c": 0.083, "perpendicular to c": 0.079}, "Cr": {"c": 0.077, "perpendicular to c": 0.057}, "O": {"c": 0.093, "perpendicular to c": 0.086}, "Br": {"c": 0.111, "perpendicular to c": 0.092}}}, "structure": {"origin_choice": 2, "cell": {"a": 3.935, "c": 14.84}, "sites": [["Sr", "2c", 0.25, 0.25, 0.0901], ["Sr", "2c", 0.25, 0.25, 0.3222], ["Cr", "2c", 0.25, 0.25, 0.8001], ["O", "2c", 0.25, 0.25, 0.9267], ["O", "4f", 0.75, 0.25, 0.2157], ["Br", "2c", 0.25, 0.25, 0.5867]], "relaxed_in": "r²SCAN+U+rVV10 (U = 1 eV on Cr)", "starting_structure": "a calculated one, made by putting other elements into a structure from the Materials Project or the Crystallography Open Database and relaxing it with the learned potential PET-OMat"}, "ground_state": {"method": "r²SCAN+U+rVV10", "program": "dft", "energy_above_hull_meV_per_atom": 0, "magnetic_order": "antiferromagnetic"}, "notes_on_the_results": {"notes": ["The zone's boundary is listed only where a wave doubles the cell. The softest mode there has 54% of its kinetic energy on Sr, 16% on Cr, 15% on Br and 15% on O, and moves the atoms mostly perpendicular to c.", "The displacements are rough, since they rest on long waves that slide layers, chains or molecules past one another.", "The forces are those of its calculated antiferromagnetic order at 0 K."]}, "run_times": {"this_property": ["r²SCAN+U+rVV10 single point, 58 runs (spin-polarised): from 11 s (28 atoms, 64 k-points) to 2.4 min (56 atoms, 32 k-points) on 16 vCPUs, summing to 60 min.", "PBEsol+U single point (28 atoms, 18 k-points, spin-polarised): 33 s on 4 vCPUs (Intel Xeon).", "PBEsol+U relaxation, 2 runs (28 atoms, spin-polarised): 10 s (100 k-points, 2 steps) and 21 s (18 k-points, 8 steps) on 16 vCPUs.", "PBEsol+U single point with band energies, 2 runs (28 atoms, 100 k-points, spin-polarised): 17 s (bands at 48 k-points) and 44 s (bands at 19 k-points) on 16 vCPUs.", "PBEsol+U DFPT permittivity and Born charges with their ground state (28 atoms, 32 k-points, further k-points of its own for the field's response, spin-polarised): 81 s on 16 vCPUs (AMD EPYC).", "phonopy, phonon spectrum and thermal properties from given force constants (14 atoms): 4 s on 4 vCPUs (AMD EPYC).", "phonopy, phonon density of states from given force constants (14 atoms): 3 s on 4 vCPUs (AMD EPYC).", "phonopy, phonon dispersion from given force constants (14 atoms): 2 s on 4 vCPUs (AMD EPYC).", "Together these used 17 vCPU-hours."]}}